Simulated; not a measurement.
{"formula": "Rb3Bi2USe6", "space_group": "C2/m", "property": "magnetic ground state among collinear orders", "method": {"name": "r²SCAN+rVV10", "program": "dft", "known_error": "On compounds of Ce, Yb and the actinides in our tests, it told rightly whether a magnet has a net moment or is an antiferromagnet in 29 of 41, and gave moments to 30 of 43 that have no magnetic order. Its competing phases and elements may have used any of our builds. Put on one zero, their energies agreed within 0.13 meV per atom in nine of ten, but about one magnetic run in fifty ended in another state."}, "notes": ["The moments are spins alone, and a site's is that within a sphere whose radius is about 0.4 of its atom's shortest bond.", "The values with spin–orbit coupling rest on a further run, with no atom moved and the spins started along c. All the others leave it out. A small change in an actinide's spin doesn't show that the coupling matters little.", "A partly filled 5f shell has several states in r²SCAN, and a calculation can end in one that is up to 0.1 eV per atom above the lowest, with another gap and another ranking of the magnetic orders.", "The moments on uranium are the spins alone, without the orbital moment, which opposes the spin and is usually as large or larger. The real moments on uranium, and their order, may be quite different, or they may vanish.", "The fillings of the 5f orbitals in these states weren't compared, so some of the difference between them may not be a coupling of the spins.", "r²SCAN puts the filled 5f levels of uranium too high and the empty ones too low, so the real gap may be much wider than r²SCAN's.", "With spin–orbit coupling a gap in r²SCAN+rVV10 is usually too narrow, so it needn't be nearer the real one than the gap without."], "caution": "Some of these results are doubtful; see the notes after them.", "values": {"magnetic_order": "antiferromagnetic", "kind_of_order_is_decided_in_this_method": true, "net_moment_μB_per_formula_unit": 0.0, "site_moments_μB": {"U": [2.7, -2.7]}, "with_spin_orbit": {"sizes_of_spin_moments_μB": {"U": 2.47}}, "without_it_on_the_same_k_points": {"sizes_of_spin_moments_μB": {"U": 2.7}}, "list_of_orders": [{"order": "the ground state's order (spins opposed in 2/3 of the U–U pairs at 7.46 Å and all at 8.31 Å)", "energy_meV_per_magnetic_atom": -49}, {"order": "spins opposed in none of the U–U pairs at 7.46 Å and all at 8.31 Å", "energy_meV_per_magnetic_atom": -47}, {"order": "spins opposed in 2/3 of the U–U pairs at 7.46 Å and none at 8.31 Å", "energy_meV_per_magnetic_atom": -2.1}, {"order": "parallel spins", "energy_meV_per_magnetic_atom": 0}]}, "structure": {"cell": {"a": 7.485, "b": 12.962, "c": 8.281, "beta": 107.52}, "sites": [["Rb", "2a", 0, 0, 0], ["Rb", "4g", 0, 0.332, 0], ["Bi", "4h", 0, 0.1665, 0.5], ["U", "2d", 0, 0.5, 0.5], ["Se", "4i", 0.2352, 0, 0.7043], ["Se", "8j", 0.2343, 0.3335, 0.7038]], "relaxed_in": "r²SCAN+rVV10", "starting_structure": "a calculated one from the Alexandria database"}, "ground_state": {"method": "r²SCAN+rVV10", "program": "dft", "energy_above_hull_meV_per_atom": 9}, "notes_on_the_results": {"notes": ["By their coarse meshes of k-points, the list's energies can be several meV off.", "Spins are opposed in 2/3 of the U–U pairs at 7.48 Å and in all at 8.28 Å. The spins form alternating (1 1 −1) layers, 5.7 Å apart. With its spins parallel, the net moment is 3.00 μB per formula unit, which counts the spin outside the spheres too.", "This is the lowest state found from seven collinear starts. The list's distances and energies, per U, are from rougher runs with fewer k-points, on the structure relaxed from parallel spins. With the two compared states relaxed and with the full k-points, this state lies 52 meV per U below parallel spins. The list leaves out further states, from −1.4 up."]}}